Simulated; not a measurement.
{"formula": "NbSeO5", "space_group": "P1", "property": "infrared spectrum", "method": {"name": "r²SCAN+rVV10, from the harmonic vibrations at Γ and the Born charges, with the response to a field in r²SCAN", "program": "dft", "known_error": "In our tests of r²SCAN on 200 measured infrared and Raman lines of 41 crystals, half of the frequencies were within 1.6% and nine in ten within 7%, soft ones worst, but no intensity was compared with a measurement."}, "notes": ["By symmetry, the optical modes are 39A, seen in both Raman and infrared spectra.", "Only a few kinds of bond are examined in naming a mode's motion, so it may also stretch others.", "The lines are at their harmonic, transverse frequencies. Stability away from Γ wasn't calculated. Intensities are areas, averaged over directions and for a mole of the formula as it's written. A relative one has the largest as 100. Only the main shares of the kinetic energy are given.", "The remaining notes are on the crystal's structure and ground state.", "In a wide-gap oxide of Ti, V, Nb, Ta, Mo or W, the gap in r²SCAN+rVV10 is typically 0 to 15% below the measured edge of absorption, by our tests."], "values": {"infrared_active_lines": 39, "strongest_line_cm-1": 533, "its_intensity_km_per_mol": 2090, "total_intensity_km_per_mol": 9251, "highest_polar_longitudinal_frequency_cm-1": 1001, "lines": [{"frequency_cm-1": 63, "symmetry": "A", "relative_intensity": 0, "raman_active": true, "kinetic_energy": "O 85%"}, {"frequency_cm-1": 85, "symmetry": "A", "relative_intensity": 5, "raman_active": true, "kinetic_energy": "Nb 57%, Se 23%, O 21%"}, {"frequency_cm-1": 108, "symmetry": "A", "relative_intensity": 6, "raman_active": true, "kinetic_energy": "Nb 48%, O 33%, Se 19%"}, {"frequency_cm-1": 118, "symmetry": "A", "relative_intensity": 0, "raman_active": true, "kinetic_energy": "O 63%, Nb 20%, Se 17%"}, {"frequency_cm-1": 141, "symmetry": "A", "relative_intensity": 4, "raman_active": true, "kinetic_energy": "O 67%, Nb 17%, Se 16%"}, {"frequency_cm-1": 159, "symmetry": "A", "relative_intensity": 1, "raman_active": true, "kinetic_energy": "O 72%, Nb 17%"}, {"frequency_cm-1": 163, "symmetry": "A", "relative_intensity": 5, "raman_active": true, "kinetic_energy": "O 60%, Se 32%"}, {"frequency_cm-1": 180, "symmetry": "A", "relative_intensity": 4, "raman_active": true, "kinetic_energy": "O 49%, Se 27%, Nb 24%"}, {"frequency_cm-1": 189, "symmetry": "A", "relative_intensity": 33, "raman_active": true, "kinetic_energy": "O 49%, Nb 40%"}, {"frequency_cm-1": 203, "symmetry": "A", "relative_intensity": 3, "raman_active": true, "kinetic_energy": "O 68%, Se 22%"}, {"frequency_cm-1": 213, "symmetry": "A", "relative_intensity": 7, "raman_active": true, "kinetic_energy": "O 72%, Se 20%"}, {"frequency_cm-1": 216, "symmetry": "A", "relative_intensity": 4, "raman_active": true, "kinetic_energy": "O 76%, Se 15%"}, {"frequency_cm-1": 224, "symmetry": "A", "relative_intensity": 5, "raman_active": true, "kinetic_energy": "O 57%, Se 23%, Nb 20%"}, {"frequency_cm-1": 247, "symmetry": "A", "relative_intensity": 9, "raman_active": true, "kinetic_energy": "O 85%"}, {"frequency_cm-1": 273, "symmetry": "A", "relative_intensity": 3, "raman_active": true, "kinetic_energy": "O 81%"}, {"frequency_cm-1": 283, "symmetry": "A", "relative_intensity": 11, "raman_active": true, "kinetic_energy": "O 72%, Nb 15%"}, {"frequency_cm-1": 299, "symmetry": "A", "relative_intensity": 8, "raman_active": true, "kinetic_energy": "O 67%, Nb 21%"}, {"frequency_cm-1": 313, "symmetry": "A", "relative_intensity": 1, "raman_active": true, "kinetic_energy": "O 92%"}, {"frequency_cm-1": 323, "symmetry": "A", "relative_intensity": 2, "raman_active": true, "kinetic_energy": "O 88%"}, {"frequency_cm-1": 338, "symmetry": "A", "relative_intensity": 24, "raman_active": true, "kinetic_energy": "O 92%"}, {"frequency_cm-1": 357, "symmetry": "A", "relative_intensity": 6, "raman_active": true, "kinetic_energy": "O 74%, Se 23%"}, {"frequency_cm-1": 372, "symmetry": "A", "relative_intensity": 4, "raman_active": true, "kinetic_energy": "O 51%, Nb 26%, Se 22%"}, {"frequency_cm-1": 395, "symmetry": "A", "relative_intensity": 8, "raman_active": true, "kinetic_energy": "O 81%"}, {"frequency_cm-1": 422, "symmetry": "A", "relative_intensity": 4, "raman_active": true, "kinetic_energy": "O 78%"}, {"frequency_cm-1": 429, "symmetry": "A", "relative_intensity": 5, "raman_active": true, "kinetic_energy": "O 85%"}, {"frequency_cm-1": 434, "symmetry": "A", "relative_intensity": 7, "raman_active": true, "kinetic_energy": "O 83%"}, {"frequency_cm-1": 453, "symmetry": "A", "relative_intensity": 3, "raman_active": true, "kinetic_energy": "O 58%, Nb 34%"}, {"frequency_cm-1": 455, "symmetry": "A", "relative_intensity": 18, "raman_active": true, "kinetic_energy": "O 88%"}, {"frequency_cm-1": 472, "symmetry": "A", "relative_intensity": 1, "raman_active": true, "kinetic_energy": "O 73%"}, {"frequency_cm-1": 533, "symmetry": "A", "relative_intensity": 100, "raman_active": true, "kinetic_energy": "O 92%", "motion": "stretches Nb–O"}, {"frequency_cm-1": 621, "symmetry": "A", "relative_intensity": 26, "raman_active": true, "kinetic_energy": "O 86%", "motion": "stretches Se–O"}, {"frequency_cm-1": 669, "symmetry": "A", "relative_intensity": 31, "raman_active": true, "kinetic_energy": "O 86%", "motion": "stretches Se–O"}, {"frequency_cm-1": 756, "symmetry": "A", "relative_intensity": 20, "raman_active": true, "kinetic_energy": "O 84%, Se 15%", "motion": "stretches Se–O"}, {"frequency_cm-1": 797, "symmetry": "A", "relative_intensity": 15, "raman_active": true, "kinetic_energy": "O 87%", "motion": "stretches Se–O and Nb–O"}, {"frequency_cm-1": 842, "symmetry": "A", "relative_intensity": 34, "raman_active": true, "kinetic_energy": "O 91%", "motion": "stretches Se–O"}, {"frequency_cm-1": 880, "symmetry": "A", "relative_intensity": 5, "raman_active": true, "kinetic_energy": "O 91%", "motion": "stretches Se–O"}, {"frequency_cm-1": 924, "symmetry": "A", "relative_intensity": 11, "raman_active": true, "kinetic_energy": "O 86%", "motion": "stretches Se–O"}, {"frequency_cm-1": 941, "symmetry": "A", "relative_intensity": 4, "raman_active": true, "kinetic_energy": "O 90%", "motion": "stretches Nb–O and Se–O"}, {"frequency_cm-1": 985, "symmetry": "A", "relative_intensity": 3, "raman_active": true, "kinetic_energy": "O 89%", "motion": "stretches Nb–O"}]}, "structure": {"cell": {"a": 5.156, "b": 5.6, "c": 7.374, "alpha": 72.08, "beta": 69.9, "gamma": 84.29}, "sites": [["Nb", "1a", 0, 0, 0], ["Nb", "1a", 0.05, 0.9428, 0.5009], ["Se", "1a", 0.4379, 0.5808, 0.204], ["Se", "1a", 0.6074, 0.3734, 0.7203], ["O", "1a", -0.0115, 0.8737, 0.7832], ["O", "1a", 0.2018, 0.6299, 0.4163], ["O", "1a", 0.3163, 0.7763, 0.018], ["O", "1a", 0.2765, 0.2961, 0.8083], ["O", "1a", 0.3558, 0.1004, 0.4144], ["O", "1a", 0.6402, 0.674, 0.6306], ["O", "1a", 0.7037, 0.7552, 0.1838], ["O", "1a", 0.721, 0.2718, 0.9185], ["O", "1a", 0.7626, 0.239, 0.5423], ["O", "1a", 0.9804, 0.0767, 0.23]], "relaxed_in": "r²SCAN+rVV10", "starting_structure": "a calculated one from the Alexandria database"}, "ground_state": {"method": "r²SCAN+rVV10", "program": "dft", "energy_above_hull_meV_per_atom": 56, "magnetic_order": "none"}, "notes_on_the_results": {"notes": ["The Born charges, as means over directions and each element's atoms, are 6.61 for Nb, 3.97 for Se and −2.12 for O. A line's dipole needn't follow from the mean Born charges, since their principal values run from 4.25 to 9.36 for Nb, from 2.96 to 4.65 for Se and from −7.14 to −0.59 for O."]}, "run_times": {"this_property": ["r²SCAN+rVV10 finite-difference Γ-point phonons with their ground state (14 atoms, 48 k-points): 3.4 min on 16 vCPUs (Intel Xeon).", "r²SCAN DFPT permittivity and Born charges with their ground state (14 atoms, 48 k-points, further k-points of its own for the field's response): 10 s on 16 vCPUs (Intel Xeon).", "Together these used 58 vCPU-minutes."]}}